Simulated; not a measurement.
{"material": "amorphous Ta₀.₉La₀.₁O₂.₄ on monolayer MoS₂", "family": "amorphous insulators on monolayer channels", "design": {"channel": "MoS2", "host": "Ta", "guest": "La", "share": 0.1, "nitrogen": 0}, "what": "one periodic stack of amorphous Ta₀.₉La₀.₁O₂.₄ and monolayer MoS₂, with two interfaces", "formula": "La3Mo12Ta27H8O76S24", "method": "A stack is periodic, with one perfect trigonal prismatic sheet of 12 formula units between the two faces of a film of the insulator. The film was melted and quenched alone by the learned potential PET-MAD, with every mass set to 25 u, and four hydrogens on each face, which extra anions balance (two H₂O in an oxide). Restraints kept it within 21 Å, the anions apart, and each hydrogen on an anion near its face. That potential, with D3's dispersion, laid the sheet on the film and set the stack's height. Then r²SCAN+rVV10 relaxed its atoms for up to about eight steps at Γ, and r²SCAN at one other k-point lined up the sheet and the film's middle by the potentials at their atoms. The insulator's edges are medians over 6 cells of the glass alone, which PET-MAD quenched and r²SCAN relaxed. They are from PBE0 with 1/ε∞ of exact exchange, in one snapshot of PET-MAD's zero-point and 300 K vibrations. The sheet is cut from the 2H crystal, as r²SCAN+rVV10 relaxes that. Its edges are the free sheet's in HSE06, each moved as spin–orbit coupling moves r²SCAN's. The code is our DFT code, but for the crystal, the spin–orbit shifts and the glass's ε∞, which are VASP's.", "check_against_measurements": {"summary": "This method failed its check, against 20 barriers for holes by photoemission on MoS₂ and WS₂ of one or more layers. A change of insulator was 1.31 eV off (root mean square), where 0.5 was allowed and predicting no change gives 1.28. The values were 1.0 eV off, and the worst, one each of TiO₂ and ZnO, 2.5 eV. Three changes of channel on silica were 0.95 eV off, against 0.57. Six conduction edges by internal photoemission were from 0.4 eV too low to 1.4 eV too high. These figures are from before hydrogen was tethered to the anions in the melt. The channel's gap, which the barrier for electrons subtracts, is unchecked, as are the density, the permittivity and the bonds.", "properties": {}}, "caveats": ["The barriers rest on the dipoles of the film's faces, which the potential and the assumed amount of hydrogen set, and the standard errors leave that out. The potential feels no long-range field, and nothing keeps a film unpolarised. So a stack's barriers are for the film's middle, between faces whose own can differ by 2 eV. An insulator that is grown on a sheet may meet it quite differently, and its screening of the sheet's gap isn't included.", "A stack has a gap if r²SCAN gives it over 0.3 eV at its one k-point. The others are averaged in, and the mean is unsound if they are the majority.", "By our own rule, a cell is partly crystallised if its cations' strongest Bragg peak is over half a perfect crystal's. Glassy ones have 0.15 to 0.4 of it, and some lie between.", "The hybrid's gaps of these glasses can miss those of real films by about 2 eV either way. Silica's is 9.9 eV against a measured 8.9 (Afanas'ev and Stesmans, 2000).", "The quick quench leaves defects in some films, such as molecules of water, or silicon with under four anions."], "this_stack": {"electron_barrier_ev": 1.066, "hole_barrier_ev": 2.414, "r2scan_gap_at_one_k_point_ev": 2.125}, "mean_of_all_stacks": {"electron_barrier_ev": 1.237, "hole_barrier_ev": 2.247, "percent_with_a_gap": 100.0}, "partly_crystallised": false, "strongest_bragg_peak_of_the_cations": 0.317, "closest_pair_across_without_hydrogen": {"atoms": "S–O", "angstrom": 2.97}, "hydrogens_on_no_anion": 0, "oxygens_with_two_or_more_hydrogens": 0, "quench_ps": 14.1, "structure_from_learned_potential": {"lattice_angstrom": [[11.0, 0.0, 0.0], [-5.5, 9.526, 0.0], [0.0, 0.0, 24.891]], "sites_fractional": [["Mo", 0.1522, 0.6297, 0.0591], ["S", 0.8193, 0.2972, 0.9979], ["S", 0.8191, 0.2975, 0.1232], ["Mo", 0.3197, 0.9636, 0.06], ["S", 0.9853, 0.6306, 0.9973], ["S", 0.9877, 0.6309, 0.1224], ["Mo", 0.1529, 0.1308, 0.0604], ["S", 0.8186, 0.7968, 0.9985], ["S", 0.8191, 0.7953, 0.1225], ["Mo", 0.3189, 0.4638, 0.0602], ["S", 0.9854, 0.1304, 0.9984], ["S", 0.9861, 0.1313, 0.1231], ["Mo", 0.4852, 0.7964, 0.0599], ["S", 0.1526, 0.463, 0.9975], ["S", 0.1528, 0.4652, 0.1226], ["Mo", 0.4851, 0.2968, 0.0605], ["S", 0.153, 0.9642, 0.9977], ["S", 0.1533, 0.9643, 0.1225], ["Mo", 0.6515, 0.6295, 0.0605], ["S", 0.3191, 0.2972, 0.998], ["S", 0.319, 0.298, 0.1228], ["Mo", 0.819, 0.9635, 0.0609], ["S", 0.4856, 0.6299, 0.9977], ["S", 0.485, 0.6304, 0.1229], ["Mo", 0.6529, 0.1312, 0.0604], ["S", 0.3196, 0.7974, 0.997], ["S", 0.3173, 0.7943, 0.1214], ["Mo", 0.82, 0.4637, 0.0605], ["S", 0.4865, 0.1312, 0.9979], ["S", 0.4863, 0.1316, 0.1224], ["Mo", 0.9864, 0.7969, 0.0601], ["S", 0.6521, 0.4623, 0.9988], ["S", 0.6523, 0.4635, 0.123], ["Mo", 0.9858, 0.2979, 0.0605], ["S", 0.6534, 0.9644, 0.9982], ["S", 0.6513, 0.9638, 0.1228], ["O", 0.3247, 0.2115, 0.4983], ["O", 0.6241, 0.6644, 0.6948], ["La", 0.6815, 0.0727, 0.5518], ["O", 0.753, 0.7785, 0.8028], ["O", 0.501, 0.3639, 0.2918], ["O", 0.2084, 0.3258, 0.5637], ["O", 0.2114, 0.5293, 0.5303], ["O", 0.3777, 0.9307, 0.2229], ["Ta", 0.474, 0.9568, 0.3804], ["O", 0.7085, 0.5205, 0.6454], ["O", 0.9588, 0.2364, 0.7307], ["O", 0.3826, 0.8358, 0.3238], ["O", 0.6408, 0.6432, 0.2738], ["O", 0.733, 0.3957, 0.4432], ["Ta", 0.9601, 0.5073, 0.2854], ["O", 0.9632, 0.9914, 0.7356], ["O", 0.1305, 0.5391, 0.7372], ["O", 0.1891, 0.1762, 0.6674], ["Ta", 0.6146, 0.8387, 0.6796], ["O", 0.5286, 0.1535, 0.5026], ["O", 0.2911, 0.6382, 0.823], ["O", 0.3775, 0.9307, 0.4457], ["O", 0.1439, 0.6663, 0.2587], ["O", 0.9825, 0.3998, 0.451], ["O", 0.2709, 0.4356, 0.4498], ["O", 0.2263, 0.6553, 0.6249], ["O", 0.4443, 0.5927, 0.5781], ["O", 0.0635, 0.5349, 0.355], ["O", 0.8641, 0.5908, 0.2457], ["Ta", 0.3151, 0.0056, 0.5044], ["Ta", 0.1046, 0.1856, 0.7312], ["O", 0.4738, 0.5583, 0.7916], ["O", 0.8442, 0.062, 0.821], ["O", 0.0608, 0.0433, 0.5728], ["O", 0.8096, 0.3132, 0.8174], ["Ta", 0.6428, 0.5815, 0.8181], ["O", 0.1689, 0.859, 0.3491], ["O", 0.1435, 0.1204, 0.8016], ["O", 0.9796, 0.9509, 0.8896], ["O", 0.5891, 0.1297, 0.7763], ["O", 0.0623, 0.8572, 0.2476], ["O", 0.9254, 0.9368, 0.4179], ["O", 0.5333, 0.5086, 0.4798], ["Ta", 0.7974, 0.4561, 0.5931], ["O", 0.663, 0.4304, 0.5431], ["O", 0.2347, 0.8301, 0.5423], ["Ta", 0.5683, 0.3407, 0.4779], ["Ta", 0.1032, 0.7182, 0.5952], ["O", 0.9738, 0.5379, 0.5576], ["O", 0.0094, 0.8188, 0.792], ["La", 0.8994, 0.7401, 0.705], ["O", 0.507, 0.1273, 0.3519], ["O", 0.578, 0.3792, 0.8355], ["O", 0.8118, 0.4535, 0.3423], ["O", 0.8607, 0.9075, 0.2378], ["Ta", 0.8861, 0.8822, 0.5746], ["Ta", 0.2522, 0.1888, 0.5931], ["O", 0.7486, 0.2748, 0.6052], ["O", 0.9525, 0.5579, 0.6573], ["Ta", 0.3219, 0.5714, 0.7578], ["Ta", 0.2581, 0.2584, 0.429], ["Ta", 0.2562, 0.5056, 0.6098], ["Ta", 0.4088, 0.5717, 0.5021], ["O", 0.3265, 0.0717, 0.5788], ["O", 0.5255, 0.3492, 0.7258], ["O", 0.4328, 0.3411, 0.6153], ["O", 0.3507, 0.4927, 0.6746], ["O", 0.6725, 0.62, 0.8923], ["O", 0.3395, 0.5458, 0.27], ["O", 0.0677, 0.3728, 0.6399], ["O", 0.9337, 0.3563, 0.2532], ["O", 0.2254, 0.3639, 0.7613], ["La", 0.6955, 0.7963, 0.4263], ["O", 0.5223, 0.6206, 0.3719], ["Ta", 0.0679, 0.3371, 0.4992], ["O", 0.7695, 0.8927, 0.5244], ["Ta", 0.2387, 0.8554, 0.2782], ["Ta", 0.0502, 0.8796, 0.4009], ["O", 0.7631, 0.5469, 0.7706], ["O", 0.1019, 0.8314, 0.6487], ["O", 0.5747, 0.902, 0.6179], ["Ta", 0.7802, 0.1493, 0.7761], ["O", 0.3116, 0.3427, 0.3527], ["Ta", 0.6598, 0.3271, 0.7803], ["O", 0.4541, 0.2831, 0.4122], ["Ta", 0.9219, 0.5031, 0.4049], ["Ta", 0.8393, 0.7383, 0.2707], ["O", 0.9135, 0.7278, 0.5726], ["Ta", 0.9812, 0.422, 0.694], ["Ta", 0.9419, 0.9297, 0.8148], ["O", 0.7923, 0.3278, 0.7186], ["O", 0.9702, 0.6851, 0.4275], ["O", 0.2957, 0.0717, 0.2807], ["O", 0.4386, 0.7411, 0.7186], ["O", 0.8053, 0.8741, 0.6414], ["O", 0.4905, 0.7476, 0.4778], ["O", 0.1995, 0.0955, 0.3818], ["O", 0.9143, 0.2185, 0.5385], ["O", 0.077, 0.1915, 0.46], ["Ta", 0.3861, 0.2044, 0.3326], ["O", 0.6378, 0.9614, 0.3946], ["O", 0.8887, 0.7721, 0.3413], ["O", 0.1452, 0.9462, 0.4699], ["O", 0.7013, 0.9954, 0.7222], ["Ta", 0.527, 0.4661, 0.6728], ["Ta", 0.4647, 0.5185, 0.3112], ["H", 0.788, 0.9317, 0.239], ["H", 0.2822, 0.59, 0.2714], ["H", 0.4321, 0.0297, 0.2157], ["H", 0.0868, 0.9544, 0.244], ["H", 0.6514, 0.5466, 0.9183], ["H", 0.2052, 0.189, 0.8273], ["H", 0.959, 0.0088, 0.9127], ["H", 0.2137, 0.6547, 0.828]]}, "structure_after_r2scan": {"lattice_angstrom": [[11.0, 0.0, 0.0], [-5.5, 9.526, 0.0], [0.0, 0.0, 24.891]], "sites_fractional": [["Mo", 0.1684, 0.6009, 0.0624], ["S", 0.8357, 0.2683, 0.0001], ["S", 0.835, 0.2689, 0.126], ["Mo", 0.3355, 0.9345, 0.0625], ["S", 0.0018, 0.6017, 0.9999], ["S", 0.0026, 0.6006, 0.1254], ["Mo", 0.169, 0.1013, 0.0632], ["S", 0.8355, 0.7683, 0.001], ["S", 0.8349, 0.7653, 0.126], ["Mo", 0.3344, 0.4344, 0.0634], ["S", 0.0011, 0.1013, 0.0015], ["S", 0.0027, 0.1022, 0.1262], ["Mo", 0.5016, 0.7679, 0.0632], ["S", 0.1682, 0.4339, 0.0002], ["S", 0.1681, 0.4353, 0.1262], ["Mo", 0.5016, 0.2685, 0.0624], ["S", 0.1684, 0.9346, 0.0001], ["S", 0.1701, 0.935, 0.1254], ["Mo", 0.6679, 0.6009, 0.0631], ["S", 0.3342, 0.2682, 0.0002], ["S", 0.3357, 0.2679, 0.1259], ["Mo", 0.835, 0.9339, 0.064], ["S", 0.5002, 0.6009, 0.0009], ["S", 0.5015, 0.6012, 0.1262], ["Mo", 0.6695, 0.102, 0.0629], ["S", 0.3358, 0.7679, 0.9998], ["S", 0.3338, 0.7666, 0.1251], ["Mo", 0.8353, 0.4348, 0.0627], ["S", 0.5026, 0.1015, 0.9999], ["S", 0.5025, 0.103, 0.1246], ["Mo", 0.0024, 0.7677, 0.0631], ["S", 0.6684, 0.4352, 0.9999], ["S", 0.6681, 0.434, 0.1255], ["Mo", 0.0016, 0.2688, 0.0634], ["S", 0.6694, 0.9343, 0.0007], ["S", 0.668, 0.9348, 0.1263], ["O", 0.3125, 0.2252, 0.5035], ["O", 0.6153, 0.6798, 0.6922], ["La", 0.6675, 0.0851, 0.5513], ["O", 0.7419, 0.7904, 0.8051], ["O", 0.5012, 0.365, 0.2937], ["O", 0.1931, 0.3358, 0.5624], ["O", 0.195, 0.5357, 0.5268], ["O", 0.3933, 0.9304, 0.2262], ["Ta", 0.4694, 0.9626, 0.385], ["O", 0.6961, 0.5292, 0.6471], ["O", 0.9488, 0.2486, 0.7282], ["O", 0.3904, 0.8383, 0.328], ["O", 0.6523, 0.6421, 0.2723], ["O", 0.7239, 0.425, 0.4416], ["Ta", 0.9717, 0.514, 0.2879], ["O", 0.9517, 0.0008, 0.7352], ["O", 0.1197, 0.5488, 0.7348], ["O", 0.1751, 0.1889, 0.6646], ["Ta", 0.6021, 0.8519, 0.6786], ["O", 0.5247, 0.1724, 0.5039], ["O", 0.2827, 0.6466, 0.8216], ["O", 0.3765, 0.9429, 0.4513], ["O", 0.1565, 0.6714, 0.2622], ["O", 0.9645, 0.399, 0.4514], ["O", 0.252, 0.4315, 0.4477], ["O", 0.2172, 0.67, 0.6198], ["O", 0.4303, 0.602, 0.5734], ["O", 0.0727, 0.56, 0.36], ["O", 0.8743, 0.5863, 0.2431], ["Ta", 0.3109, 0.0261, 0.5039], ["Ta", 0.0929, 0.1948, 0.7292], ["O", 0.4664, 0.5677, 0.7875], ["O", 0.8387, 0.0774, 0.8188], ["O", 0.0559, 0.0505, 0.5701], ["O", 0.8032, 0.3288, 0.814], ["Ta", 0.6324, 0.5919, 0.8187], ["O", 0.1921, 0.8818, 0.3521], ["O", 0.1336, 0.1313, 0.7997], ["O", 0.9751, 0.9593, 0.8883], ["O", 0.5786, 0.1406, 0.7761], ["O", 0.0752, 0.8563, 0.2469], ["O", 0.9168, 0.9383, 0.4072], ["O", 0.5174, 0.5157, 0.4762], ["Ta", 0.7857, 0.4714, 0.5923], ["O", 0.6464, 0.4428, 0.544], ["O", 0.2102, 0.8455, 0.5393], ["Ta", 0.56, 0.3577, 0.4773], ["Ta", 0.0891, 0.7305, 0.5934], ["O", 0.9593, 0.5521, 0.555], ["O", 0.9957, 0.8268, 0.7903], ["La", 0.8862, 0.7524, 0.704], ["O", 0.5011, 0.1299, 0.354], ["O", 0.5674, 0.3878, 0.8338], ["O", 0.8189, 0.4545, 0.3433], ["O", 0.8739, 0.9087, 0.2359], ["Ta", 0.8767, 0.8951, 0.5743], ["Ta", 0.2459, 0.2005, 0.5902], ["O", 0.7405, 0.2905, 0.6031], ["O", 0.9434, 0.571, 0.6553], ["Ta", 0.3111, 0.5809, 0.7559], ["Ta", 0.2425, 0.2556, 0.4268], ["Ta", 0.2445, 0.5173, 0.607], ["Ta", 0.3889, 0.5768, 0.498], ["O", 0.3246, 0.086, 0.5802], ["O", 0.5104, 0.3554, 0.7244], ["O", 0.4206, 0.3573, 0.6152], ["O", 0.3403, 0.5103, 0.6727], ["O", 0.6572, 0.621, 0.8935], ["O", 0.352, 0.5548, 0.2681], ["O", 0.0552, 0.3879, 0.6368], ["O", 0.9559, 0.3631, 0.2598], ["O", 0.2154, 0.374, 0.759], ["La", 0.6918, 0.8087, 0.4281], ["O", 0.5385, 0.632, 0.37], ["Ta", 0.0551, 0.3356, 0.4985], ["O", 0.7587, 0.8994, 0.5231], ["Ta", 0.253, 0.8616, 0.2802], ["Ta", 0.0493, 0.8869, 0.3961], ["O", 0.7491, 0.5589, 0.7697], ["O", 0.087, 0.8449, 0.6465], ["O", 0.5596, 0.9113, 0.6167], ["Ta", 0.7725, 0.1635, 0.7748], ["O", 0.3199, 0.3566, 0.355], ["Ta", 0.6461, 0.3359, 0.778], ["O", 0.4283, 0.2614, 0.4166], ["Ta", 0.9239, 0.5178, 0.4068], ["Ta", 0.8498, 0.7361, 0.266], ["O", 0.8921, 0.7335, 0.5736], ["Ta", 0.9688, 0.4326, 0.6921], ["Ta", 0.933, 0.9406, 0.8146], ["O", 0.7783, 0.3384, 0.7157], ["O", 0.9739, 0.7027, 0.4301], ["O", 0.3031, 0.0766, 0.2779], ["O", 0.4276, 0.7537, 0.718], ["O", 0.7967, 0.8937, 0.6402], ["O", 0.4698, 0.7499, 0.4709], ["O", 0.182, 0.1077, 0.3721], ["O", 0.9019, 0.2191, 0.5387], ["O", 0.0618, 0.1888, 0.4597], ["Ta", 0.3789, 0.2035, 0.3324], ["O", 0.6378, 0.9807, 0.4019], ["O", 0.9084, 0.7666, 0.3358], ["O", 0.1522, 0.9789, 0.4623], ["O", 0.6907, 0.0092, 0.7208], ["Ta", 0.5151, 0.4783, 0.6732], ["Ta", 0.4742, 0.5254, 0.3105], ["H", 0.8001, 0.9298, 0.2295], ["H", 0.2972, 0.6018, 0.2699], ["H", 0.4597, 0.0283, 0.2204], ["H", 0.0974, 0.9521, 0.2405], ["H", 0.6522, 0.5504, 0.918], ["H", 0.1968, 0.2026, 0.8244], ["H", 0.9836, 0.0205, 0.9177], ["H", 0.2142, 0.6735, 0.8304]]}, "definitions": "The barrier for holes is the channel's valence edge less the insulator's, and that for electrons is the insulator's conduction edge less the channel's. By our own rule, the glass's valence edge passes over one filled level for every 20 anions, which in oxides usually puts it 0.2 to 0.7 eV under the highest, and with nitrogen can put it further. Its conduction edge passes over up to as many empty levels that are spread over fewer than ten atoms.", "run_times": ["r²SCAN and HSE06 on the channel in our DFT code, 2 runs (3 to 12 atoms): 8 to 30 s each on 16 vCPUs (AMD EPYC, Intel Xeon).", "melt, quench and vibrations of the glass with PET-MAD, 6 runs (102 atoms): 1,970 to 2,643 s each on 4 vCPUs (AMD EPYC).", "r²SCAN relaxation of the glass in our DFT code, 6 runs (102 atoms): 142 to 890 s each on 16 vCPUs (AMD EPYC, Intel Xeon).", "levels of the glass in our DFT code, once with HSE06 and twice with dielectric-dependent PBE0, 6 runs (102 atoms): 246 to 553 s each on 16 vCPUs (AMD EPYC).", "melt and quench of the film with PET-MAD, 16 runs (114 atoms): 677 to 2,527 s each on 4 vCPUs (AMD EPYC, Intel Xeon).", "relaxation of the sheet on the film with PET-MAD and D3, 16 runs (150 atoms): 354 to 750 s each on 4 vCPUs (AMD EPYC).", "r²SCAN+rVV10 relaxation of the stack in our DFT code, 16 runs (150 atoms): 63 to 152 s each on 16 vCPUs (AMD EPYC, Intel Xeon)."]}